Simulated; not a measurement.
{"formula": "Ta2C", "space_group": "Pbcn", "property": "plasma frequency and Fermi velocity", "method": {"name": "r²SCAN", "program": "The DFT code and BoltzTraP2 26.3.1", "known_error": "In our tests on 28 metals, its plasma frequencies missed the measured ones by 13% in the median and were mostly too high, most of all in the magnets Fe and FeSn, at 1.7 and 2.6 times the measured."}, "notes": ["BoltzTraP2 interpolated the bands from 1440 irreducible k-points. The sums over the Fermi surface are at 300 K, without spin–orbit coupling. The plasma frequency is Drude's, unscreened. All electrons are taken to have one mean free path λ, which isn't calculated. Correlations that make electrons heavier are left out."], "structure": {"cell": {"a": 4.911, "b": 6.25, "c": 5.387}, "sites": [["Ta", "8d", 0.2432, 0.121, 0.0776], ["C", "4c", 0, 0.3803, 0.25]], "relaxed_in": "r²SCAN", "starting_structure": "a calculated one from the Alexandria database"}, "values": {"plasma_frequency_eV": 2.8, "rms_fermi_velocity_1e5_m_per_s": 3.9, "resistivity_times_mean_free_path_1e-16_ohm_m2": 26.0, "lowest_plasma_frequency_eV": 2.43, "highest_plasma_frequency_eV": 3.07, "resistivity_times_mean_free_path_along_best_axis_1e-16_ohm_m2": 23.5, "resistivity_times_mean_free_path_along_worst_axis_1e-16_ohm_m2": 32.3}, "ground_state": {"method": "r²SCAN", "program": "dft", "energy_above_hull_meV_per_atom": 51, "magnetic_order": "none"}, "notes_on_the_results": {"notes": ["The plasma frequency is 3.07 eV along c, 2.87 along a and 2.43 along b, with a root mean square of 2.80.", "The resistivity times λ is 23.5 × 10⁻¹⁶ Ω m² along c, 23.8 along a and 32.3 along b, with a harmonic mean of 26.0.", "The remaining notes are on the crystal's structure and ground state.", "The crystal lies 51 meV per atom above another structure of this formula, a measured one (COD 8101059) in space group P-3m1."]}, "run_times": {"this_property": ["r²SCAN single point with band energies, 7 runs (12 atoms, 256 k-points): from 6 s (bands at 92 k-points) to 29 s (bands at 1,440 k-points) on 16 vCPUs (AMD EPYC), summing to 1.8 min.", "BoltzTraP2, band interpolation and Boltzmann transport, 4 runs (12 atoms): from 3 s (5 bands, 92 irreducible k-points) to 14 s (7 bands, 1,440 irreducible k-points) on 4 vCPUs (AMD EPYC), summing to 24 s.", "Together these used 30 vCPU-minutes."]}}